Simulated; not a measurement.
{"formula": "Sn4TeS3", "space_group": "Pmn2_1", "property": "band gap", "method": {"name": "HSE06, without phonons or spin–orbit coupling, but for the values that name the coupling", "program": "dft", "known_error": "In our tests on 27 semiconductors to which it gave under 1 eV, HSE06 missed the measured gap by 0.2 eV on average."}, "notes": ["HSE06's band edges were sought on its k-mesh, at points where the ground state's bands lie at or near their edges, and where its own levels pointed to a narrower gap. So a place that symmetry doesn't fix is usually taken from those bands, and is only rough.", "The change that spin–orbit coupling makes to the gap is from HSE06 made self-consistent with it.", "In our tests on 16 gaps under 4 eV, HSE06 with the coupling was 0.2 eV narrower than measured on average, and it can be 1 eV narrower in an ionic crystal.", "Coordinates of k are in the reciprocal axes of the conventional cell."], "caution": "The crystal's structure or ground state is in some doubt; see the notes after the results.", "structure": {"cell": {"a": 11.802, "b": 6.223, "c": 6.097}, "sites": [["Sn", "2a", 0, 0.2519, 0], ["Sn", "2a", 0, 0.6957, 0.4623], ["Sn", "4b", 0.236, 0.7351, 0.9475], ["Te", "2a", 0, 0.2023, 0.5082], ["S", "2a", 0, 0.6689, 0.0235], ["S", "4b", 0.2525, 0.3225, 0.013]], "relaxed_in": "r²SCAN+rVV10", "starting_structure": "a calculated one from the Alexandria database"}, "values": {"band_gap_eV": 0.77, "gap_type": "indirect, but nearly direct", "valence_top_at": "near k = (0.19, 0.43, 0.47)", "conduction_bottom_at": "near k = (0.25, 0.49, 0.48)", "least_direct_gap_eV": 0.79, "least_direct_gap_at": "near k = (0.24, 0.47, 0.48)", "band_gap_with_spin_orbit_eV": 0.61, "least_direct_gap_with_spin_orbit_eV": 0.62}, "ground_state": {"method": "r²SCAN+rVV10", "program": "dft", "energy_above_hull_meV_per_atom": 88, "band_gap_eV": 0.55, "band_gap_with_spin_orbit_eV": 0.42, "magnetic_order": "none"}, "notes_on_the_results": {"notes": ["At their nearest, the two edges' k-points lie 0.07 Å⁻¹ apart.", "The remaining notes are on the crystal's structure and ground state.", "The crystal's relaxation moved far from the starting structure."]}, "run_times": {"this_property": ["HSE06 single point with band energies (16 atoms, 54 k-points, bands at 11 k-points): 63 s on 32 vCPUs (AMD EPYC).", "HSE06 single point with band energies (16 atoms, 8 k-points, bands at 5 k-points): 26 s on 16 vCPUs (AMD EPYC).", "HSE06+SOC single point with band energies (16 atoms, 8 k-points, bands at 5 k-points): 2.3 min on 32 vCPUs (AMD EPYC).", "Together these used 1.9 vCPU-hours."]}}